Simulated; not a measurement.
{"material": "amorphous Ge₃₁As₁₉Se₅₀", "family": "selector and phase-change alloys", "design": {"base": "Se", "second": "As", "second_percent": 19, "third": "Ge", "third_percent": 31, "fourth": null, "fourth_percent": 0}, "nominal_atomic_percent": {"As": 19.0, "Ge": 31.0, "Se": 50.0}, "method": "One cell of this glass, which learned potentials quenched from the melt and DFT then relaxed. One cell's values scatter about the glass's. The melts were cooled under a load, which was chosen to bring six trial glasses near their measured densities. So fast a quench leaves more disorder than a real glass has, and the composition may really crystallise or unmix. VASP then calculated the cells in r²SCAN+rVV10 at one k-point, without spin. A cell counts as relaxed if no force is over 0.15 eV/Å. A learned potential proposes how the ions follow a strain or a field, and directions in which it slides are pinned. That can leave one cell's modulus a fifth too high. The moduli are Voigt's averages, an upper bound. Neighbours are counted within 0.4 Å of the sum of their covalent radii but not across four-membered rings, and their means are over the atoms. The mean bond length averages each kind of bond's median. The formation energy is from the elements' crystals and molecules, whose runs had their own cutoff and k-meshes, with no correction. The electrons' responses are plain r²SCAN's. The spectrum is of independent electrons on a finer mesh, with the empty bands raised by HSE06's shift. Tauc's line is fitted where α is 100,000 to 400,000 per cm. The index is at 1550 nm, from that spectrum alone. The index leaves out the defects' absorption, below the Tauc gap or under 0.25 eV in r²SCAN. A nearly gapless cell's index can be a fifth from the others'.", "check_against_measurements": {"summary": "Against measurements on chalcogenide films and glasses, this method's mean error, and its root-mean-square error in a change, were: density 3% low and 4% (32 cases, and 1 with no value); Young's modulus 14% low and 20% (32 cases); index 7% high and 11% (18 cases); dielectric constant κ 4% high and 24% (8 cases, and 2 with no value); Tauc gap 22% low and 29% (27 cases). Over amorphous materials of all sorts, they were 1% high and 2% for 50 bond lengths, and 1% high and 13% for 53 coordination numbers. Between like materials the Tauc gap did no better than predicting no change. There were too few cases to judge dielectric constant κ. No formation energy or thermal conductivity was compared.", "properties": {"density": {"bar": "met", "least_change_taken_as_resolved": "10%"}, "Young's modulus": {"bar": "missed, with an error in a change of 20%, against a bar of 13% and 44% for predicting no change", "least_change_taken_as_resolved": "22%"}, "refractive index": {"bar": "missed, with an error in a change of 11%, against a bar of 3.5% and 22% for predicting no change", "least_change_taken_as_resolved": "13%"}, "mean bond length": {"bar": "missed, with an error in a change of 2.7% among films, against a bar of 2% and 22% for predicting no change", "least_change_taken_as_resolved": "4%"}, "mean coordination number": {"bar": "missed, with an error in a change of 13% (15% among films), against a bar of 10% and 69% for predicting no change", "least_change_taken_as_resolved": "17%"}}, "failed": {"Tauc gap, between like materials": "an error in a change of 29%, against a bar of 9% and 24% for predicting no change"}}, "atoms_in_the_cell": {"As": 20, "Ge": 32, "Se": 52}, "density_g_per_cm3": 4.626, "youngs_modulus_gpa": 28.576, "mean_coordination": 2.788, "mean_bond_length_angstrom": 2.44, "formation_energy_ev_per_atom": -0.116, "static_dielectric_constant": 13.112, "refractive_index": 3.109, "tauc_gap_ev": 1.123, "bulk_modulus_gpa": 20.906, "shear_modulus_gpa": 11.231, "electronic_dielectric_constant": 8.945, "hse06_gap_between_levels_at_gamma_ev": 1.286, "failures": [], "structure_from_the_learned_potential": {"cubic_cell_side_angstrom": 14.17, "positions_angstrom": {"As": [[0.987, 1.963, 12.537], [0.037, 7.851, 2.338], [6.329, 6.429, 2.273], [0.624, 4.978, 9.902], [5.454, 5.449, 4.365], [0.808, 9.832, 1.06], [7.06, 3.593, 4.929], [7.306, 3.332, 10.829], [11.014, 12.244, 5.747], [6.482, 4.72, 8.947], [0.067, 6.857, 8.386], [10.011, 8.422, 5.742], [6.814, 12.483, 0.6], [1.696, 13.276, 0.149], [12.449, 12.52, 2.072], [13.948, 13.937, 12.832], [0.807, 12.318, 11.126], [8.353, 6.577, 9.956], [5.577, 4.159, 1.512], [13.01, 11.058, 0.157]], "Ge": [[12.962, 8.848, 4.233], [11.445, 12.348, 11.328], [12.686, 7.461, 10.188], [6.673, 13.744, 6.475], [7.64, 2.115, 2.83], [11.64, 10.909, 3.732], [5.284, 2.624, 7.993], [2.802, 4.826, 8.833], [8.829, 8.34, 3.593], [9.47, 13.885, 4.672], [4.031, 12.697, 4.776], [10.234, 5.045, 9.585], [3.126, 7.84, 7.133], [6.421, 14.124, 2.482], [10.26, 10.054, 10.894], [4.511, 9.29, 0.006], [8.842, 14.163, 12.47], [7.136, 12.119, 9.782], [13.41, 3.54, 8.399], [11.307, 0.659, 0.42], [0.224, 3.341, 2.002], [12.67, 2.203, 4.866], [1.367, 10.944, 6.295], [6.477, 7.268, 5.66], [7.854, 10.139, 13.126], [14.067, 0.192, 8.087], [5.437, 10.628, 6.703], [2.834, 5.858, 0.582], [3.73, 13.373, 8.574], [11.319, 9.288, 0.534], [1.151, 8.55, 13.149], [0.583, 13.287, 2.421]], "Se": [[4.175, 0.347, 3.069], [4.626, 11.485, 1.024], [7.841, 9.821, 10.589], [2.818, 9.106, 5.21], [1.832, 8.406, 9.042], [8.604, 6.683, 6.596], [13.26, 12.196, 9.406], [2.264, 4.527, 2.47], [1.813, 11.726, 3.802], [10.027, 1.969, 12.925], [9.939, 1.393, 2.956], [9.944, 12.778, 14.041], [7.748, 11.534, 7.436], [10.975, 8.683, 9.089], [13.486, 9.597, 6.373], [13.528, 9.152, 11.682], [1.064, 6.181, 13.232], [0.595, 1.349, 3.432], [9.7, 10.215, 2.214], [9.421, 13.48, 10.235], [13.537, 3.088, 13.982], [3.163, 9.391, 12.206], [12.594, 1.625, 9.498], [5.165, 2.28, 5.611], [12.648, 4.249, 3.202], [9.908, 8.553, 12.906], [0.351, 2.85, 6.435], [4.596, 4.814, 13.573], [6.489, 13.866, 12.784], [2.864, 14.077, 6.491], [11.599, 4.942, 7.62], [3.43, 7.923, 1.687], [7.979, 5.359, 11.962], [7.549, 12.57, 3.97], [4.621, 5.71, 10.114], [6.493, 8.187, 13.635], [12.219, 7.211, 1.145], [5.848, 0.435, 8.963], [2.259, 14.094, 10.36], [5.507, 8.176, 7.701], [13.068, 13.424, 5.795], [8.764, 6.275, 2.434], [11.628, 6.963, 4.762], [4.252, 11.119, 8.912], [6.646, 9.15, 4.184], [2.627, 1.315, 0.02], [11.823, 5.562, 11.358], [7.672, 3.266, 0.756], [8.712, 0.966, 6.525], [3.058, 2.515, 8.762], [9.306, 2.839, 9.595], [2.88, 5.573, 6.573]]}}, "structure_relaxed_by_dft": {"cubic_cell_side_angstrom": 14.172, "positions_angstrom": {"As": [[1.092, 1.952, 12.504], [0.042, 7.839, 2.389], [6.32, 6.362, 2.281], [0.686, 5.009, 9.886], [5.465, 5.35, 4.356], [0.818, 9.795, 1.074], [7.13, 3.538, 4.956], [7.167, 3.457, 10.717], [10.943, 12.224, 5.782], [6.531, 5.113, 9.001], [0.065, 6.853, 8.343], [9.947, 8.397, 5.692], [6.811, 12.463, 0.584], [1.695, 13.274, 0.19], [12.392, 12.547, 2.06], [14.015, 13.951, 12.769], [0.85, 12.317, 11.084], [8.339, 6.635, 10.15], [5.577, 4.083, 1.483], [13.018, 11.031, 0.208]], "Ge": [[12.937, 8.89, 4.253], [11.428, 12.361, 11.339], [12.705, 7.464, 10.158], [6.618, 13.732, 6.541], [7.648, 2.088, 2.833], [11.623, 10.937, 3.75], [5.551, 2.649, 8.101], [2.881, 4.856, 8.861], [8.809, 8.289, 3.526], [9.393, 13.841, 4.725], [4.018, 12.634, 4.613], [10.212, 5.08, 9.608], [3.121, 7.865, 7.095], [6.413, 14.113, 2.47], [10.273, 10.05, 10.877], [4.525, 9.254, 0.028], [8.837, 0.004, 12.441], [7.125, 12.082, 9.828], [13.462, 3.54, 8.429], [11.218, 0.686, 0.484], [0.199, 3.352, 1.959], [12.671, 2.222, 4.892], [1.402, 10.98, 6.28], [6.465, 7.23, 5.605], [7.843, 10.143, 13.125], [14.049, 0.169, 8.141], [5.456, 10.649, 6.749], [2.825, 5.804, 0.546], [3.737, 13.304, 8.523], [11.312, 9.287, 0.576], [1.147, 8.505, 13.146], [0.507, 13.348, 2.41]], "Se": [[4.135, 0.353, 2.981], [4.594, 11.484, 0.971], [7.861, 9.79, 10.599], [2.754, 9.085, 5.152], [1.801, 8.474, 8.975], [8.601, 6.598, 6.525], [13.221, 12.173, 9.398], [2.277, 4.461, 2.441], [1.709, 11.757, 3.749], [10.059, 1.966, 12.851], [9.959, 1.338, 3.046], [9.914, 12.774, 14.035], [7.766, 11.461, 7.487], [11.039, 8.731, 9.041], [13.444, 9.741, 6.377], [13.596, 9.172, 11.613], [1.011, 6.135, 13.246], [0.601, 1.391, 3.424], [9.669, 10.226, 2.211], [9.42, 13.443, 10.193], [13.568, 3.041, 13.926], [3.204, 9.278, 12.213], [12.659, 1.652, 9.598], [5.245, 2.233, 5.689], [12.625, 4.303, 3.099], [9.903, 8.58, 12.925], [0.391, 2.865, 6.449], [4.62, 4.799, 13.538], [6.492, 14.007, 12.864], [2.936, 14.048, 6.432], [11.63, 4.931, 7.654], [3.409, 7.871, 1.679], [8.039, 5.292, 12.096], [7.499, 12.544, 3.987], [4.555, 5.931, 10.19], [6.535, 8.178, 13.725], [12.228, 7.221, 1.192], [5.831, 0.32, 9.003], [2.22, 14.112, 10.247], [5.514, 8.188, 7.64], [12.892, 13.586, 5.85], [8.763, 6.215, 2.377], [11.658, 6.96, 4.835], [4.181, 11.041, 8.933], [6.631, 9.101, 4.109], [2.688, 1.279, 0.03], [11.786, 5.627, 11.396], [7.711, 3.248, 0.739], [8.696, 0.94, 6.587], [3.237, 2.568, 8.796], [9.202, 2.906, 9.556], [2.936, 5.584, 6.581]]}}, "run_times": ["melt and quench on a learned NEP in LAMMPS, and an anneal on PET-MAD-S 1.6, 6 runs (96 to 104 atoms): 944 to 1,083 s each on 4 vCPUs (AMD EPYC).", "r²SCAN+rVV10 relaxation in VASP, 6 runs (96 to 104 atoms): 519 to 1,645 s each on 16 vCPUs (AMD EPYC, Intel Xeon).", "r²SCAN response to a field in VASP, 4 runs (96 to 104 atoms): 1,983 to 3,139 s each on 16 vCPUs (AMD EPYC).", "r²SCAN+rVV10 force constants in VASP, 4 runs (96 to 104 atoms): 360 to 1,932 s each on 16 vCPUs (AMD EPYC, Intel Xeon).", "r²SCAN+rVV10 elastic constants in VASP, 6 runs (96 to 104 atoms): 647 to 1,002 s each on 16 vCPUs (AMD EPYC, Intel Xeon).", "HSE06 levels in VASP, 4 runs (96 to 104 atoms): 138 to 242 s each on 16 vCPUs (AMD EPYC, Intel Xeon).", "r²SCAN optical spectrum in VASP, 4 runs (96 to 104 atoms): 487 to 743 s each on 16 vCPUs (AMD EPYC, Intel Xeon)."]}